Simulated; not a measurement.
{"formula": "C8H10Cu2I3NO2", "space_group": "P-1", "property": "refractive index and optical absorption", "method": {"name": "r²SCAN+rVV10 by independent particles, moved to HSE06's gap, without excitons, local fields, phonons or spin–orbit coupling", "program": "dft", "known_error": "In our tests on 54 crystals with direct gaps over 1.2 eV, it missed the refractive index measured below the gap by 3% on average, while Abbe numbers were about a quarter too high, and absorption near the edge was often only half the measured."}, "notes": ["The onsets share the error of HSE06's gap. In our tests on 80 compounds of Cu or Ag, HSE06 missed the measured gap by 0.35 eV on average, and was usually too narrow.", "Coordinates of k are in the reciprocal axes of the conventional cell.", "The remaining notes are on the crystal's structure and ground state.", "r²SCAN binds monovalent Cu in halides too weakly against divalent Cu and the metal, by 0.3 to 0.5 eV for each Cu atom in our tests against measurement. So it makes the real CuCl, CuBr and CuI unstable, and halides with less Cu too stable.", "r²SCAN+rVV10 puts Cu's and Ag's filled d levels too high, so such a compound's gap is typically 0.6 to 1.1 eV too narrow, and can close."], "caution": "Some of these results are doubtful; see the notes after them.", "values": {"refractive_index_at_long_wavelengths": 1.98, "electronic_permittivity": 3.93, "refractive_index_at_589_nm": 1.95, "refractive_index_at_589_nm_by_polarisation": {"at 44° from b": 1.72, "at 12° from a": 2.08, "at 50° from b": 2.1}, "birefringence_at_long_wavelengths": 0.125, "birefringence_at_589_nm": 0.376, "abbe_number": null, "onset_of_direct_absorption_at_1_per_μm_eV": 1.39, "onset_above_band_gap_eV": 0.15, "onset_of_direct_absorption_at_10_per_μm_eV": 4.58, "direct_absorption_at_589_nm_per_μm": 7.9, "efficiency_of_an_ideal_solar_cell_0.5_μm_thick_by_direct_absorption_percent": 23.4}, "structure": {"cell": {"a": 8.041, "b": 8.552, "c": 10.907, "alpha": 87, "beta": 70.92, "gamma": 80}, "sites": [["N", "2i", 0.1431, 0.0159, 0.2759], ["H", "2i", 0.0787, 0.878, 0.1529], ["H", "2i", 0.1271, 0.7254, 0.4974], ["H", "2i", 0.1954, 0.1645, 0.3975], ["H", "2i", 0.2493, 0.0269, 0.7493], ["H", "2i", 0.3177, 0.4192, 0.5177], ["H", "2i", 0.2936, 0.2691, 0.6388], ["H", "2i", 0.3496, 0.8212, 0.231], ["H", "2i", 0.3721, 0.9752, 0.1136], ["H", "2i", 0.3647, 0.4473, 0.6648], ["H", "2i", 0.4105, 0.0039, 0.2628], ["Cu", "2i", 0.0708, 0.5712, 0.0617], ["Cu", "2i", 0.3633, 0.4459, 0.0659], ["C", "2i", 0.024, 0.963, 0.232], ["C", "2i", 0.0883, 0.8146, 0.5728], ["C", "2i", 0.0907, 0.1266, 0.3701], ["C", "2i", 0.1557, 0.9833, 0.7131], ["C", "2i", 0.214, 0.8718, 0.613], ["C", "2i", 0.3329, 0.9497, 0.2172], ["C", "2i", 0.3692, 0.3622, 0.5927], ["C", "2i", 0.4096, 0.8151, 0.5547], ["O", "2i", 0.4443, 0.7046, 0.4648], ["O", "2i", 0.4783, 0.1353, 0.4132], ["I", "2i", 0.1163, 0.54, 0.2902], ["I", "2i", 0.2024, 0.2553, 0.9677], ["I", "2i", 0.3509, 0.703, 0.9063]], "relaxed_in": "r²SCAN+rVV10", "starting_structure": "a measured one from the Crystallography Open Database"}, "ground_state": {"method": "r²SCAN+rVV10", "program": "dft", "energy_above_hull_meV_per_atom": 177, "magnetic_order": "none"}, "notes_on_the_results": {"notes": ["Every transition is moved up by 0.94 eV, which makes the least direct gap 1.31 eV, as in HSE06. The band gap in HSE06 is 1.25 eV, and without phonons nothing is absorbed between the two.", "The transition across r²SCAN+rVV10's least direct gap, at a point near k = (0.05, −0.4, 0.27), is forbidden or nearly so: its Kane energy 2|p|²/m is under 0.01 eV. No transition at that point up to 3.0 eV higher has a mean Kane energy of 1 eV.", "Some polarisation reaches 1 per μm at 1.32 eV, and at 1.89 eV all of them do, a spread of 0.57 eV. The first polarisation lies at 54° from a and the last at 24° from a, 75° apart. In between, the strongest absorption falls back to 0.61 per μm, at 1.70 eV.", "Up to 8 eV, the mean ε₂, smoothed by 0.1 eV, has peaks of 1.1 at 2.1 eV, 0.69 at 3.3 eV, 5.2 at 5.7 eV and 3.6 at 6.8 eV.", "Light of 589 nm lies above the direct gap, so the index there is the real part of a complex one, which we haven't tested and which can change fast with the wavelength. The mean index doesn't rise from 656 nm to 486, where it is 2.16 and 1.98, so it has no Abbe number.", "Sunlight (AM1.5G) offers 37.8 mA/cm² above the band gap of 1.25 eV, of which a film 500 nm thick on a mirror, with no reflection at its front, absorbs 27.0 by direct transitions. With only the radiative loss of a perfect absorber with that gap, a film's efficiency would be 23.4%. That is as uncertain as the absorption near the edge.", "The shift exceeds the gap that it corrects, so the strength of the absorption near the edge is uncertain. Local fields would lower the index and the absorption most for light polarised perpendicular to its chains. If p, d or f levels of I form a band edge, spin–orbit coupling mixes them, which can brighten a weak or forbidden transition, though not one that parity forbids, and can shrink the spread between polarisations.", "Spin–orbit coupling, which is left out, narrows the least direct gap by 0.07 eV, and may move the onsets by as much.", "The remaining notes are on the crystal's structure and ground state.", "Its volume ends 7% smaller than in the measured structure from which it began. The calculation leaves out thermal and zero-point expansion.", "The ground state's band edges weren't searched for again with spin–orbit coupling, so its gap with that may be too wide."]}, "run_times": {"this_property": ["HSE06 single point with band energies (52 atoms, 18 k-points, bands at 7 k-points): 53 s on 32 vCPUs (AMD EPYC).", "r²SCAN+rVV10 single point with independent-particle optics (52 atoms, 60 k-points, 299 bands, k·p interpolation between the k-points): 1.9 min on 16 vCPUs (AMD EPYC).", "r²SCAN+rVV10 single point with independent-particle optics (52 atoms, 60 k-points, 1 k-point for the optics, 59 empty bands): 87 s on 16 vCPUs (AMD EPYC).", "Together these used 82 vCPU-minutes."]}}